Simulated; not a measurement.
{"formula": "Rb4NpPu3S8", "space_group": "R-3m", "property": "magnetic ground state among collinear orders", "method": {"name": "r²SCAN+rVV10", "program": "dft", "known_error": "On compounds of Ce, Yb and the actinides in our tests, it told rightly whether a magnet has a net moment or is an antiferromagnet in 29 of 41, and gave moments to 30 of 43 that have no magnetic order."}, "notes": ["The moments are spins alone, and a site's is that within a sphere whose radius is about 0.4 of its atom's shortest bond.", "A label such as S1 counts that element's sites, in the structure's order.", "The values with spin–orbit coupling rest on a further run, with no atom moved and the spins started along c. All the others leave it out. A small change in an actinide's spin doesn't show that the coupling matters little.", "A partly filled 5f shell has several states in r²SCAN, and a calculation can end in one that is up to 0.1 eV per atom above the lowest, with another gap and another ranking of the magnetic orders.", "The moments on neptunium and plutonium are the spins alone, without the orbital moment, which opposes the spin and is usually as large or larger. The real moments on neptunium and plutonium, and their order, may be quite different, or they may vanish. With five 5f electrons plutonium's real moment is about 1 μB at most, and with six it is zero, so a larger spin here doesn't mean a larger real moment.", "r²SCAN puts the filled 5f levels of neptunium and plutonium too high and the empty ones too low, so the real gap may be much wider than r²SCAN's."], "values": {"magnetic_order": "ferromagnetic", "kind_of_order_is_decided_in_this_method": null, "net_moment_μB_per_formula_unit": 19.0, "magnetisation_T": 0.49, "site_moments_μB": {"Np": 3.64, "Pu": 4.77, "S1": -0.07, "S2": -0.06}, "with_spin_orbit": {"sizes_of_spin_moments_μB": {"Np": 3.49, "Pu": 4.59}, "net_spin_moment_μB_per_formula_unit": 18.42}, "without_it_on_the_same_k_points": {"sizes_of_spin_moments_μB": {"Np": 3.64, "Pu": 4.77}, "net_spin_moment_μB_per_formula_unit": 19.0}, "list_of_orders": null}, "structure": {"cell": {"a": 8.333, "c": 22.705}, "sites": [["Rb", "3a", 0, 0, 0], ["Rb", "9e", 0.5, 0, 0], ["Np", "3b", 0, 0, 0.5], ["Pu", "9d", 0.5, 0, 0.5], ["S", "6c", 0, 0, 0.2314], ["S", "18h", 0.1664, 0.8336, 0.5653]], "relaxed_in": "r²SCAN+rVV10", "starting_structure": "a calculated one from the Alexandria database"}, "ground_state": {"method": "r²SCAN+rVV10", "program": "dft", "energy_above_hull_meV_per_atom": 0}, "notes_on_the_results": {"notes": ["A run with spin–orbit coupling can settle in several states, so it was started both afresh and from the saved density of a run without the coupling. The start from the density gives the values with the coupling, since it ended 67 meV per Np or Pu atom below the fresh start, which had no gap, or one under 0.05 eV. The run without the coupling on the same k-mesh was started from the saved density too, since a fresh one doesn't reliably find the ground state. These starts can't rule out a still lower state. Each run that read the density was on the DFT code, and its time includes a repeat of the run that saved it.", "This is the lowest state found from 11 collinear starts. With the two compared states relaxed and with the full k-points, the best other state (spins opposed in 1/3 of the Np–Pu pairs at 4.17 Å, 2/3 of Pu–Pu at 4.17 Å and 1/3 of Np–Pu at 7.94 Å) lies 2.2 meV per Np or Pu atom higher.", "The runs that ranked the magnetic orders may have filled the f orbitals differently, so the energies of the first, rougher runs aren't listed. Another order may be as low or lower, so the one that is given isn't established."]}}